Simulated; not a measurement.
{"formula": "K2SnCl6", "space_group": "P2_1/c", "property": "surface energy and band edges", "of": {"face": "(1 0 -2)", "termination": "Cl, with KCl at 0.30 Å beneath it as cut"}, "method": {"name": "r²SCAN+rVV10 on a slab, with HSE06 for the band edges that are marked so", "program": "dft", "known_error": "In our tests on ten faces, ionisation energies were on average 0.4 eV off in HSE06 and 0.8 in r²SCAN, and up to 1.1 and 1.7 too low (MgO), and seven faces' affinities 0.3 and 0.4 eV off on average, and up to 0.9 and 1.2; the surface energy is untested."}, "notes": ["The cut breaks 9.3 K–Cl (3.20 to 3.39 Å) bonds per nm², for the two new faces together.", "The slab is bare and stoichiometric. A learned potential (PET-OMat) chose its cut and starting positions, from which r²SCAN+rVV10 relaxed it, with its middle held. A reconstruction may have been missed.", "The values leave out spin–orbit coupling.", "The remaining notes are on the crystal's structure and ground state.", "The gap of a halide in r²SCAN+rVV10 is typically 25 to 35% too narrow, by our tests."], "values": {"surface_energy_J_per_m2": 0.16, "ionisation_energy_eV": 7.43, "electron_affinity_eV": 4.17, "ionisation_energy_hse06_eV": 8.04, "electron_affinity_hse06_eV": 3.91, "gap_at_face_eV": 3.27, "tensile_surface_stress_averaged_over_directions_N_per_m": 0.0, "outer_atoms_move_out_from_slab_middle_A": {"Cl": -0.11}}, "structure": {"cell": {"a": 6.971, "b": 7.027, "c": 12.095, "beta": 124.76}, "sites": [["K", "4e", 0.2633, 0.044, 0.7514], ["Sn", "2a", 0, 0, 0], ["Cl", "4e", 0.1887, 0.0006, 0.2431], ["Cl", "4e", 0.2287, 0.7197, 0.0237], ["Cl", "4e", 0.3086, 0.2065, 0.0293]], "relaxed_in": "r²SCAN+rVV10", "starting_structure": "a calculated one from the Materials Project", "slab": {"atoms": 54, "thickness_A": 17.1, "surface_cell": {"a": 7.03, "b": 12.18, "gamma": 90.0}}}, "ground_state": {"method": "r²SCAN+rVV10", "program": "dft", "energy_above_hull_meV_per_atom": 0, "magnetic_order": "none"}, "run_times": {"this_property": ["The learned potential PET-OMat, first guess at the structure, which DFT may not use (18 atoms): 10 s on 4 vCPUs (AMD EPYC).", "The learned potential PET-OMat, screening and relaxations of candidate slabs, 3 runs (at most 128 atoms): from 71 s (1 face) to 7.8 min (15 faces) on 16 vCPUs (AMD EPYC), summing to 11 min.", "r²SCAN+rVV10 relaxation in a fixed cell, 6 runs (6 k-points, cell with vacuum): from 16 s (36 atoms, 4 steps) to 26 s (54 atoms, 5 steps) on 16 vCPUs (AMD EPYC), summing to 2.2 min.", "r²SCAN+rVV10 single point, 7 runs (cell with vacuum): from 8 s (36 atoms, 4 k-points) to 43 s (54 atoms, 9 k-points) on 16 vCPUs, summing to 2.2 min.", "r²SCAN+rVV10 single point, 5 runs: from 11 s (18 atoms, 30 k-points) to 18 s (36 atoms, 2 k-points, cell with vacuum) on 4 vCPUs (AMD EPYC), summing to 73 s.", "r²SCAN+rVV10 single point with band energies, 3 runs (54 atoms, cell with vacuum): from 24 s (6 k-points, bands at 14 k-points) to 54 s (9 k-points, bands at 17 k-points) on 16 vCPUs (AMD EPYC), summing to 1.8 min.", "r²SCAN+rVV10 single point with band energies, 2 runs (18 atoms, bands at 1 k-point): 6 s (12 k-points) and 6 s (18 k-points) on 4 vCPUs (AMD EPYC).", "HSE06 single point with band energies (18 atoms, 12 k-points, bands at 2 k-points): 23 s on 16 vCPUs (Intel Xeon).", "HSE06 single point, 3 runs (36 atoms, cell with vacuum): from 26 s (2 k-points) to 63 s (4 k-points) on 16 vCPUs, summing to 1.9 min.", "Together these used 5.2 vCPU-hours.", "These runs were for 3 cuts of its faces together."]}}